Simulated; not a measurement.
{"formula": "PdAuSb", "space_group": "I4mm", "property": "band gap", "method": {"name": "HSE06, without phonons or spin–orbit coupling, but for the values that name the coupling", "program": "dft", "known_error": "In our tests HSE06 closed several narrow gaps, of up to 0.3 eV, and an optical one of 0.75 eV. A zero can also be false where the real crystal has a lower symmetry."}, "structure": {"cell": {"a": 3.633, "c": 8.533}, "sites": [["Pd", "2a", 0, 0, 0], ["Au", "2a", 0, 0, 0.3324], ["Sb", "2a", 0, 0, 0.6532]], "relaxed_in": "r²SCAN", "starting_structure": "a calculated one from the Alexandria database"}, "values": {"band_gap_eV": 0.0, "band_gap_with_spin_orbit_eV": 0.0}, "ground_state": {"method": "r²SCAN", "program": "dft", "energy_above_hull_meV_per_atom": 133, "band_gap_eV": 0.0, "band_gap_with_spin_orbit_eV": 0.0, "magnetic_order": "none"}, "notes_on_the_results": {"notes": ["When HSE06 is made self-consistent with spin–orbit coupling, there is still no gap."]}, "run_times": {"this_property": ["HSE06 single point with band energies (3 atoms, 256 k-points, bands at 5 k-points): 10 s on 16 vCPUs (AMD EPYC).", "r²SCAN+SOC single point with band energies (3 atoms, 512 k-points, with a search for the band edges over many further k-points): 23 s on 4 vCPUs (Intel Xeon).", "HSE06+SOC single point with band energies (3 atoms, 256 k-points, bands at 4 k-points): 1.7 min on 16 vCPUs (Intel Xeon).", "Together these used 31 vCPU-minutes."]}}